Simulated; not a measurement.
{"formula": "C12H12BN8O4PbRe", "space_group": "P-1", "property": "spin–orbit splittings at the band edges", "method": {"name": "r²SCAN with spin–orbit coupling", "program": "dft", "known_error": "In our tests on 11 semiconductors with no atom heavier than tellurium, r²SCAN's split-off energies were typically 5% under the measured ones (in Carrier and Wei, arXiv:cond-mat/0403409), while its gaps are usually too narrow, and its spin splittings have had only one test against measurement (Sakano et al., arXiv:1205.3005)."}, "notes": ["The bands, and so the gap, were made self-consistent with spin–orbit coupling, with no atom moved.", "The crystal has an inversion, which with time reversal keeps every level twofold, so no band's spins are split.", "Coordinates of k are in the reciprocal axes of the conventional cell.", "The remaining notes are on the crystal's structure and ground state.", "The gap in r²SCAN+rVV10 is typically 20 to 30% too narrow, by our tests."], "values": {"r²SCAN_gap_without_the_coupling_eV": 3.54, "r²SCAN_gap_with_the_coupling_eV": 3.5, "valence_top_at": "zone-boundary point k = (0.5, 0, 0)", "conduction_bottom_at": "near k = (0.42, 0.33, −0.08)", "valence_spin_splitting_meV": 0, "valence_spin_splitting_coefficient_α_eV_Å": 0, "conduction_spin_splitting_meV": 0, "conduction_spin_splitting_coefficient_α_eV_Å": 0}, "structure": {"cell": {"a": 8.488, "b": 10.141, "c": 10.98, "alpha": 74.12, "beta": 78.43, "gamma": 70.21}, "sites": [["Pb", "2i", 0.092, 0.3564, 0.1509], ["Re", "2i", 0.4605, 0.4413, 0.8539], ["B", "2i", 0.2769, 0.0815, 0.6928], ["C", "2i", 0.0047, 0.7759, 0.1969], ["C", "2i", 0.0562, 0.7285, 0.0862], ["C", "2i", 0.1133, 0.8951, 0.7698], ["C", "2i", 0.1617, 0.1978, 0.4736], ["C", "2i", 0.2066, 0.7675, 0.6274], ["C", "2i", 0.2103, 0.1593, 0.9105], ["C", "2i", 0.2111, 0.4013, 0.4239], ["C", "2i", 0.2778, 0.3273, 0.5351], ["C", "2i", 0.2877, 0.8699, 0.5963], ["C", "2i", 0.2984, 0.9909, 0.2203], ["C", "2i", 0.4371, 0.8964, 0.2734], ["C", "2i", 0.4577, 0.1145, 0.2278], ["O", "2i", 0.2463, 0.4986, 0.9088], ["O", "2i", 0.4317, 0.4457, 0.1335], ["O", "2i", 0.4805, 0.4385, 0.6949], ["O", "2i", 0.4484, 0.7314, 0.0657], ["N", "2i", 0.0802, 0.2308, 0.9803], ["N", "2i", 0.0964, 0.7852, 0.7364], ["N", "2i", 0.1377, 0.3196, 0.3863], ["N", "2i", 0.1656, 0.152, 0.8015], ["N", "2i", 0.2254, 0.9523, 0.6866], ["N", "2i", 0.2476, 0.1955, 0.5664], ["N", "2i", 0.312, 0.1275, 0.1926], ["N", "2i", 0.4612, 0.0244, 0.7215], ["H", "2i", 0.0494, 0.9334, 0.8542], ["H", "2i", 0.0726, 0.7651, 0.2741], ["H", "2i", 0.1201, 0.1091, 0.4717], ["H", "2i", 0.1802, 0.6696, 0.0495], ["H", "2i", 0.1942, 0.9682, 0.1978], ["H", "2i", 0.2132, 0.5065, 0.3687], ["H", "2i", 0.2212, 0.6828, 0.5806], ["H", "2i", 0.3374, 0.1135, 0.9356], ["H", "2i", 0.3405, 0.3591, 0.5933], ["H", "2i", 0.383, 0.8909, 0.5192], ["H", "2i", 0.4713, 0.7812, 0.3047], ["H", "2i", 0.5055, 0.2035, 0.2169]], "relaxed_in": "r²SCAN+rVV10", "starting_structure": "a measured one from the Crystallography Open Database"}, "ground_state": {"method": "r²SCAN+rVV10", "program": "dft", "energy_above_hull_meV_per_atom": 177, "magnetic_order": "none"}, "notes_on_the_results": {"notes": ["Without the coupling, the conduction edge at the zone-boundary point k = (0.5, 0, 0) has three levels within 162 meV. With it, the second pair of levels there lies 101 meV higher than the first, and the third 182 meV higher. The closest fit to one threefold level has a split-off energy of 86 meV. That doesn't count as a value, since without the coupling another level lies only 27 meV beyond them, and may be among those pairs.", "Without the coupling, the valence edge isn't a threefold level that lies clear of the other bands, so it gets no split-off energy."]}, "run_times": {"this_property": ["r²SCAN single point, 2 runs (78 atoms): 8 s (12 k-points) and 22 s (60 k-points) on 16 vCPUs (AMD EPYC).", "r²SCAN single point with band energies, 2 runs (78 atoms, 12 k-points): 19 s (bands at 46 k-points) and 33 s (bands at 68 k-points) on 16 vCPUs (AMD EPYC).", "r²SCAN+SOC single point with band energies (78 atoms, 12 k-points, with a search for the band edges over many further k-points): 61 s on 16 vCPUs (AMD EPYC).", "Together these used 38 vCPU-minutes."]}}